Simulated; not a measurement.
{"film": "amorphous InGaZnO₄ of low density (5.24 g/cm³)", "defect": "an oxygen vacancy", "method": "Plane-wave PAW DFT in VASP 6.6.1, with the potentials In_d, Ga_d_GW, Zn, O and H, at 450 eV, in a periodic amorphous cell of about 72 metal atoms, made self-consistent at the one k-point (¼, ¼, ¼). Each run begins with a rough one in PBEsol, which in a charged cell gives a BRMIX warning, as it starts from neutral atoms. Every run is a single point at a structure that r²SCAN relaxed in our DFT code, in a cell that a learned potential had quenched. A defect's structure is a minimum from a search about one site. It needn't be the lowest there, nor its charge the stable one. The cell has one defect for about 100 O, and a uniform background cancels any charge. Its O are matched to the perfect film's by the least movement, which also names any vacant site, and a distance from the defect is from the nearest of that site and its H. r²SCAN and LAK are meta-GGAs, and HSE06 is a screened hybrid. A shift is a core electron's binding energy, as XPS sees it, less its element's mean in the perfect cell. An initial-state shift has no hole, and is that of the depth of r²SCAN's 1s level, for the metals too. A shift with the hole comes from the cost in total energy of taking an electron from one atom's O 1s, In 3d, Ga 2p or Zn 2p shell and out of the cell, while the valence electrons relax, without spin, and the atoms and the other core electrons are held. That cost less the 1s level's depth is set against its mean over eight O, or two atoms of that metal, drawn at random from the perfect cell, and the difference is added to the initial-state shift. A defect's cell is aligned with the perfect one on the levels of the half of the atoms that lie furthest from the defect. The atoms described are any hydroxyl's O, the nearest metal to any H on metal and, where electrons are trapped, the nearby metal or pair of metals whose spheres gain most s electrons in r²SCAN. Beside an H, those must also match the metals that hold the electrons in our DFT code. If that leaves no O or no metal, the most changed one is added, which is that within 4 Å whose 1s level the defect moves most, up or down. In, Ga and Zn count as bonded to O within 2.65, 2.35 and 2.5 Å, and to H within 2.45, 2.2 and 2.25, and H to O within 1.3.", "film's_making": "The film is modelled by 8 cubic, periodic and stoichiometric cells of 168 atoms, with no surface and no hydrogen of their own. A learned potential cooled each from a melt, at 10 K/ps from 1,900 to 700 K, in a swollen box that it then released, which left it less dense, with wider voids. r²SCAN relaxed the cells to zero pressure, though a cube keeps a shear stress of about 1 GPa, and aged them: it put a vacancy (neutral, and +2) or a proton at each O, or a hydride beside each metal atom, relaxed, undid that and relaxed again, and kept any form that was over 0.04 eV lower with no O–O or metal–metal bond. A wider search can still find lower ones. A sputtered or ALD film isn't made so, and its structure may differ.", "known_errors": "An initial-state shift can have the wrong sign beside a defect: in our first 450 or so defects, r²SCAN's hole added 0.4 to 1.0 eV at a hydroxyl, and took 0.3 to 1.0 eV from a metal with trapped electrons, 0.2 ± 0.1 from a hydride's metal and 0.1 ± 0.2 from an O beside a vacancy. Beside a charged defect that was alone, with no free carriers, the shifts would be roughly 0.2 eV higher for each positive charge and lower for each negative one, which can be 100% of them, and that isn't added. The few drawn atoms leave the zero of the shifts with a hole unsure by about 0.04 eV, or 8% of a shift of 0.5 eV. In five defects' cells, a cutoff of 600 eV or four k-points moved r²SCAN's shifts by at most 0.01 eV, or 2% of their mean size. Between gases, such shifts were within about 5% of those of PySCF with all electrons, though each metal had only two or three gases. No larger cell was tried, and no second code has repeated a film.", "lab_check": "Against hydroxyls' measured O 1s shifts in eight crystalline hydroxides and oxyhydroxides, r²SCAN's were 14% (0.16 eV) off on average, mostly too small, which passes our bar of 25%. LAK's and HSE06's were 12% off. In amorphous InGaZnO₄, ZnGa₂O₄ and ZnAl₂O₄, seven separations of O 1s from a metal's line, less the same in that metal's own oxide, were 92% (0.23 eV) off in r²SCAN, which misses that bar, though the sources themselves scatter by 0.1 to 0.3 eV. The shifts of metal–metal bonds in GaSe and InSe had the right sign and were 33% too small, but are too few for a test. No shift at a vacancy or a hydride was checked.", "series": "XPS shifts: oxygen vacancies in amorphous InGaZnO₄ of low density (5.24 g/cm³)", "cell": {"name": "cell 4, site 157", "atoms_with_no_defect": "In24 Ga24 Zn24 O96", "side_Å": 13.5, "film's_density_g/cm³": 5.24}, "charge": "0", "metals_about_the_vacant_site_in_the_perfect_film": "GaZn3", "atoms_within_4_Å_of_the_defect_or_described_below,_by_their_numbers_in_this_cell,_xyz_in_Å": "the vacant site: 0.00 0.00 0.00; Ga 36: 0.50 -1.16 -0.98; Zn 58: -1.47 -0.78 0.53; Zn 64: 0.70 2.37 -0.18; Zn 55: 0.67 0.50 2.47; O 74: 2.37 -0.77 -0.99; O 159: -0.87 -0.51 2.63; O 162: 0.56 2.44 1.72; O 130: -3.02 0.32 0.41; O 141: 0.06 -1.57 -2.81; O 150: 0.68 -3.07 -0.94; O 145: -1.95 -2.62 1.12; O 103: -0.55 3.27 -1.27; O 158: 2.18 2.51 -1.27; O 88: 2.46 0.79 2.50; Zn 69: -0.32 -3.62 0.56; In 3: 3.02 0.86 -2.04; O 85: -2.12 3.04 1.09; Ga 43: -3.21 1.62 1.68", "atoms": [{"line": "O 1s of atom 162", "is": "the most changed O within 4 Å", "neighbours_(and_how_many_O_each_metal_has)": "Ga at 1.85 Å (4 O), Zn at 1.91 Å (3 O), Zn at 2.06 Å (4 O), Zn at 2.08 Å (3 O)", "from_the_defect_Å": 3.04, "in_the_perfect_film": "Ga at 1.82 Å (4 O), Zn at 2.01 Å (4 O), Zn at 2.01 Å (4 O), Zn at 2.09 Å (4 O)", "moved_from_there_Å": 0.08, "initial-state_shift_in_r²SCAN_eV": 0.58, "of_which_the_change_from_the_perfect_film_eV": 0.57, "shift_with_the_hole_eV": {"r²SCAN": 0.59, "LAK": 0.57, "HSE06": 0.6}}, {"line": "Ga 2p of atom 36", "is": "a metal with a share of the trapped electrons", "neighbours": "O at 1.91, 1.92 and 1.92 Å; nearest metal Zn at 2.51 Å", "from_the_defect_Å": 1.6, "in_the_perfect_film": "O at 1.82, 1.83, 1.85 and 1.86 Å; nearest metal Ga at 2.93 Å", "moved_from_there_Å": 0.37, "s_electrons_gained_in_r²SCAN": 0.12, "initial-state_shift_in_r²SCAN_eV": 0.08, "of_which_the_change_from_the_perfect_film_eV": -0.2, "shift_with_the_hole_eV": {"r²SCAN": -0.45, "LAK": -0.46, "HSE06": -0.47}}, {"line": "Zn 2p of atom 58", "is": "a metal with a share of the trapped electrons", "neighbours": "O at 1.90, 1.98 and 2.20 Å; nearest metal Ga at 2.51 Å", "from_the_defect_Å": 1.75, "in_the_perfect_film": "O at 1.85, 1.90, 2.06 and 2.10 Å; nearest metal Zn at 2.93 Å", "moved_from_there_Å": 0.37, "s_electrons_gained_in_r²SCAN": 0.04, "initial-state_shift_in_r²SCAN_eV": 0.4, "of_which_the_change_from_the_perfect_film_eV": 0.48, "shift_with_the_hole_eV": {"r²SCAN": -0.15, "LAK": -0.19, "HSE06": -0.2}}], "other_atoms_within_4_Å": {"columns": "the atom (and its neighbours), its distance from the defect in Å, its initial-state shift in r²SCAN, and the change in that from the perfect film, in eV", "rows": ["Zn 64 (3 O, was 4 O) 2.48 0.58 0.83", "Zn 55 (3 O, was 4 O) 2.61 0.82 0.67", "O 74 (In2Ga) 2.68 -0.01 -0.13", "O 159 (In2Zn2) 2.82 0.33 0.15", "O 130 (GaZn2) 3.07 -0.40 -0.08", "O 141 (InGa2) 3.22 -0.10 -0.35", "O 150 (Ga2Zn2) 3.28 0.11 -0.37", "O 145 (InGaZn2) 3.45 -0.54 -0.20", "O 103 (InGaZn) 3.56 -0.19 0.18", "O 158 (InZn2) 3.56 -0.39 0.20", "O 88 (InZn2) 3.60 -0.53 0.22", "Zn 69 (4 O) 3.68 -0.18 -0.10", "In 3 (5 O) 3.75 0.06 0.04", "O 85 (Ga3) 3.87 0.41 0.07", "Ga 43 (4 O) 3.97 -0.03 0.02"]}, "initial-state_shifts_in_r²SCAN_of_the_cell's_95_O": {"mean_change_from_the_perfect_film_of_the_11_within_4_Å_eV": 0.02, "greatest_eV": {"here": 0.75, "at_the_same_sites_in_the_perfect_film": 0.77}, "number_over_+0.8_eV": {"here": 0, "at_the_same_sites_in_the_perfect_film": 0}}, "mean_seconds_for_one_hole_on_16_vCPUs,_with_the_last_two_starting_from_r²SCAN's_orbitals": {"the start in PBEsol": 242, "r²SCAN": 425, "LAK": 495, "HSE06": 2458}, "run_times": ["r²SCAN ground state, with core levels and field gradients, in VASP, 2 runs (167 to 168 atoms): 655 to 977 s each on 16 vCPUs (AMD EPYC, Intel Xeon).", "single points with a core hole in r²SCAN, then LAK, then HSE06, in VASP, 3 runs (167 atoms): 2,995 to 4,595 s each on 16 vCPUs (AMD EPYC).", "LAK ground state, with core levels and field gradients, in VASP (167 atoms): 695 s on 16 vCPUs (Intel Xeon).", "HSE06 ground state, with core levels and field gradients, in VASP (167 atoms): 4,188 s on 16 vCPUs (AMD EPYC)."]}